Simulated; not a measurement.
{"formula": "C10H5Ag2N3O4", "space_group": "Cc", "property": "effective masses", "method": {"name": "r²SCAN+rVV10 without spin–orbit coupling or phonons, as the bare bands' conductivity masses, averaged over each edge's carriers at 300 K", "program": "The DFT code and BoltzTraP2 26.3.1", "known_error": "In our tests against HSE06 with spin–orbit coupling, r²SCAN's mean masses were 8% off for the electrons of 12 semiconductors and 13% off for the holes of nine, which were mostly too light."}, "notes": ["A carrier's mass is the harmonic mean over directions.", "The distance to the next band is the least at one k-point, among the states within 0.1 eV of the edge.", "Coordinates of k are in the reciprocal axes of the conventional cell.", "The remaining notes are on the crystal's structure and ground state.", "r²SCAN+rVV10 puts Cu's and Ag's filled d levels too high, so such a compound's gap is typically 0.6 to 1.1 eV too narrow, and can close."], "caution": "The crystal's structure or ground state is in some doubt; see the notes after the results.", "structure": {"cell": {"a": 5.039, "b": 19.83, "c": 10.337, "beta": 98.32}, "sites": [["Ag", "4a", 0, 0.0883, 0], ["Ag", "4a", 0.128, 0.275, 0.6564], ["C", "4a", 0.0466, 0.4564, 0.2461], ["C", "4a", 0.0533, 0.3338, 0.3019], ["C", "4a", 0.0624, 0.056, 0.5939], ["C", "4a", 0.1127, 0.248, 0.9904], ["C", "4a", 0.1331, 0.1554, 0.3214], ["C", "4a", 0.16, 0.2292, 0.3374], ["C", "4a", 0.1694, 0.1113, 0.6637], ["C", "4a", 0.3569, 0.2698, 0.4088], ["C", "4a", 0.421, 0.1067, 0.7401], ["C", "4a", 0.4247, 0.0098, 0.1749], ["O", "4a", 0.1791, 0.309, 1.0032], ["O", "4a", 0.2535, 0.1992, 0.0421], ["O", "4a", 0.3329, 0.1179, 0.3755], ["O", "4a", 0.4324, 0.3699, 0.7578], ["N", "4a", 0.1865, 0.004, 0.0982], ["N", "4a", 0.2846, 0.3354, 0.3854], ["N", "4a", 0.4715, 0.2297, 0.7722], ["H", "4a", 0.0216, 0.4413, 0.6785], ["H", "4a", 0.0557, 0.1578, 0.6539], ["H", "4a", 0.2426, 0.4642, 0.303], ["H", "4a", 0.372, 0.4401, 0.0306], ["H", "4a", 0.4823, 0.1472, 0.4282]], "relaxed_in": "r²SCAN+rVV10", "starting_structure": "a measured one from the Crystallography Open Database"}, "values": {"electron_mass_mₑ": 2.8, "electron_masses_by_direction_mₑ": {"at 21° from [101]": 1.7, "along b": 2.5, "at 17° from [10−1]": 14}, "electron_density_of_states_mass_mₑ": 3.6, "effective_density_of_conduction_states_at_300_K_per_cm3": 1.7e+20, "conduction_bottom_at": "zone-boundary point k = (0, 1, 0)", "distance_to_the_next_conduction_band_eV": 0.07, "hole_mass_mₑ": 2.2, "hole_masses_by_direction_mₑ": {"at 9° from the normal to the bc plane": 1.3, "at 9° from c": 1.7, "along b": 37}, "hole_density_of_states_mass_mₑ": 4.1, "effective_density_of_valence_states_at_300_K_per_cm3": 2.1e+20, "valence_top_at": "zone-boundary point k = (0.5, 0.5, −0.5)", "distance_to_the_next_valence_band_eV": 0.18}, "ground_state": {"method": "r²SCAN+rVV10", "program": "dft", "energy_above_hull_meV_per_atom": 222, "magnetic_order": "none"}, "notes_on_the_results": {"notes": ["The remaining notes are on the crystal's structure and ground state.", "Its volume ends 6% smaller than in the measured structure from which it began."]}, "run_times": {"this_property": ["r²SCAN+rVV10 single point with band energies, 6 runs (48 atoms, 20 k-points): from 10 s (bands at 1 k-point) to 4.9 min (bands at 320 k-points) on 16 vCPUs, summing to 11 min.", "BoltzTraP2, band interpolation and Boltzmann transport (48 atoms, 7 bands, 518 irreducible k-points): 5 s on 4 vCPUs (AMD EPYC).", "Together these used 3.0 vCPU-hours."]}}